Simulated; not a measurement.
{"material": "amorphous SiO₂/largely crystalline HfO₂ with an oxide layer of 75% C and 25% Dy", "family": "dipole layers between amorphous silica and largely crystalline hafnia", "design": {"dopant": "Dy", "codopant": "C", "share": 75}, "added_cations_1e14_per_cm2": {"C": 5.44, "Dy": 1.81}, "method": "Learned potentials made this structure. NEP89 quenched the two films, and PET-MAD relaxed them, and then, with every mass set to 25 u, melted the middle of the stack at 5000 K, held it at 3200 K for 4.5 ps, cooled it to 1400 K in 9 ps and then to 100 K, and relaxed it. r²SCAN in our DFT code at 500 eV (PAW, Γ point, dipole correction) then relaxed it for up to 12 steps, towards 0.12 eV/Å. Atoms tagged 0 stayed where the potentials put them, and those tagged 2 moved as one body. The undoped stacks' and crystalline oxides' values were calculated beforehand in our DFT code, with the same PAW files. A threshold shift is the vacuum step of a blank, which is the same stack with a layer of HfO₂, less this stack's. The learned potential is poor for open 4f shells, so it melted Y in place of Dy, and only the DFT relaxation tells the two apart. There Dy is trivalent, with its 4f electrons held in the core, so their levels are left out of the gap. In trials with C alone, no chain of bonds joined the silica to the hafnia in 12 of 16 cells. The shift of such a cell is that of two separate faces with the oxide between them, and not of a bonded gate stack. About half of the carbon was free CO₂.", "check_against_measurements": "This method missed its check: for six elements, differences between mean shifts were 0.32 V off, where 0.25 was allowed and predicting no change gives 0.44. That supports a large change's direction, and not its size. The other quantities are unchecked. No measured shift was compared for C. Measured with Dy alone, in other stacks: about −0.25 V from a 1 nm cap, of which an unknown share reached the interface (Van Elshocht et al., Journal of Vacuum Science and Technology B 27, 209, 2009).", "limits": "There is no silicon channel, gate metal or fixed charge, and the layer was put at the interface by hand. The potentials have no explicit long-range electrostatics. PET-MAD's energies favour large dipoles more than r²SCAN's do, so it probably exaggerates differences between layers. The slab's free faces can set its gap. The melt's height is fixed by an assumed volume for each oxide, which the added thickness mostly repeats.", "note": "This is one small glass. Its step scatters from glass to glass by 0.6 to 1.2 V, depending on the layer, so only the mean of many is a prediction. A state's shares are as our DFT code divides it among the atoms, and another division would give other shares.", "caution": "Some of these results are doubtful; see the notes after them.", "zero_of_the_shifts": "The blank only adds HfO₂ to HfO₂, which should shift nothing, yet its vacuum step lies 0.26 ± 0.05 V from that of the stack with no layer, for an unknown cause. So the zero of these shifts is unsure by about that much, and those from the blank were mostly more negative than the measured ones.", "r2SCAN": {"vacuum_step_hafnia_less_silica_eV": -1.666, "slab_gap_eV": 4.336, "highest_filled_state_shares": {"O": 0.95, "Si": 0.03, "Hf": 0.01, "C": 0.01, "Dy": 0.01}, "lowest_empty_state_shares": {"O": 0.4, "Si": 0.0, "Hf": 0.6, "C": 0.0, "Dy": 0.0}, "threshold_shift_V": -0.024, "largest_force_left_eV_per_angstrom": 0.094, "dopants": {"C": {"effective_coordination_number": 2.47, "oxygen_bond_angstrom": 1.222, "share_of_its_oxygens_on_Si": 0.0, "share_of_its_oxygens_on_Hf": 0.4}, "Dy": {"effective_coordination_number": 4.83, "oxygen_bond_angstrom": 2.243, "share_of_its_oxygens_on_Si": 0.17, "share_of_its_oxygens_on_Hf": 0.33}}, "Si_O_Si_bridges": 47, "oxygens_on_one_Si": 2, "O_O_bonds": 0}, "structure_from_the_learned_potentials": {"cell_angstrom": [10.5, 10.5, 30.0], "elements": "O O O O O O O O O Si O O Si Si O Si Si Si O O O O O O O Si O O O O O Si O O O O O O O O O O Si Si Si O Si O O O Si O O O Si Si O O Si Si Si O Si O Si Si O O Si O Si Si O Hf O O O O O O O Hf Hf O O O Hf Hf O Hf O O O Hf Hf O Hf O O O Hf O O O O O O Hf O O O O Hf O O Hf O Hf Hf O O O O Hf O Hf O O O O O Hf O Hf Hf O Hf Hf O Hf O Hf O O O O O C Dy O O O C C C O O O O O C C Dy O O O O", "tags": "10010001001010111010110111011000110111100011001000000010111011111011000022212112122111212112221111111212121121222111112212211211122222122122212211111111111111111111111", "positions_angstrom": [[2.488, 2.603, 10.219], [7.977, 2.748, 6.866], [0.426, 9.484, 7.449], [1.847, 0.112, 10.468], [2.584, 2.646, 5.739], [4.185, 0.449, 6.2], [9.515, 9.741, 5.262], [1.569, 5.775, 9.825], [2.039, 4.202, 7.765], [7.746, 1.691, 8.062], [0.141, 9.93, 12.263], [6.371, 1.012, 7.605], [2.634, 1.15, 9.482], [0.568, 9.525, 5.822], [0.766, 9.238, 17.11], [5.314, 5.094, 9.63], [1.618, 5.884, 11.428], [9.56, 9.828, 8.236], [6.419, 10.323, 10.328], [1.297, 8.131, 5.325], [8.644, 6.174, 10.079], [4.98, 3.85, 10.584], [8.597, 4.931, 5.625], [8.693, 8.28, 11.768], [7.526, 2.126, 9.618], [2.41, 2.92, 11.828], [0.085, 3.268, 6.237], [7.986, 5.965, 12.553], [5.56, 6.389, 10.55], [8.351, 9.051, 7.481], [9.152, 0.88, 8.066], [5.559, 10.349, 6.858], [3.859, 2.827, 12.596], [0.145, 6.457, 11.868], [2.138, 6.81, 7.501], [4.164, 0.66, 9.594], [9.713, 9.477, 9.781], [6.329, 2.065, 11.968], [1.782, 4.392, 12.062], [9.245, 4.48, 8.209], [2.243, 1.184, 7.891], [7.773, 6.522, 7.576], [9.028, 6.702, 11.569], [4.554, 7.272, 11.485], [9.147, 3.828, 6.701], [1.614, 5.299, 5.442], [5.318, 3.348, 12.085], [8.038, 7.598, 5.239], [1.598, 0.23, 5.489], [6.657, 4.666, 8.836], [1.607, 3.85, 6.247], [4.051, 5.562, 8.759], [10.165, 6.702, 6.605], [6.602, 9.758, 5.718], [7.147, 1.17, 10.879], [1.216, 6.734, 6.166], [1.516, 1.74, 12.503], [5.427, 7.192, 12.872], [5.042, 9.803, 9.656], [2.69, 1.112, 6.322], [6.554, 6.028, 13.356], [3.01, 6.728, 11.762], [9.349, 9.69, 11.345], [4.438, 8.688, 10.68], [1.581, 0.131, 12.101], [8.066, 5.465, 8.756], [5.873, 4.537, 13.035], [8.454, 0.526, 11.578], [8.619, 6.443, 6.203], [5.19, 9.317, 8.09], [2.451, 5.576, 8.513], [8.099, 9.102, 5.869], [5.515, 3.979, 22.943], [4.045, 7.479, 24.331], [2.75, 2.232, 24.706], [4.2, 9.363, 20.877], [5.192, 9.229, 24.756], [6.961, 3.972, 19.132], [9.46, 5.523, 20.514], [8.045, 3.98, 22.753], [4.437, 3.972, 19.044], [6.632, 5.729, 23.234], [1.381, 2.232, 23.231], [1.624, 2.218, 21.074], [4.721, 7.545, 19.368], [1.898, 7.489, 19.103], [1.382, 9.231, 23.228], [0.607, 5.924, 19.341], [10.443, 2.229, 24.757], [3.056, 0.532, 20.615], [6.889, 5.737, 21.109], [2.75, 9.234, 24.703], [2.749, 5.735, 24.704], [4.045, 0.479, 24.333], [8.16, 3.992, 20.71], [4.173, 2.266, 20.888], [3.016, 3.998, 20.606], [6.964, 0.557, 19.113], [1.667, 5.77, 21.1], [2.322, 3.55, 15.149], [5.616, 9.395, 19.34], [2.795, 7.481, 22.746], [1.664, 9.27, 21.038], [5.19, 5.728, 24.756], [1.511, 4.002, 19.171], [8.0, 5.732, 24.71], [6.871, 2.23, 21.104], [5.625, 2.274, 19.443], [0.265, 3.982, 22.944], [6.933, 9.135, 20.922], [0.266, 7.481, 22.943], [10.444, 9.231, 24.756], [9.296, 7.48, 24.336], [9.83, 3.097, 17.777], [1.75, 0.571, 19.059], [5.624, 5.705, 19.381], [7.293, 7.002, 18.919], [0.454, 9.285, 19.348], [4.044, 3.978, 24.334], [8.045, 0.481, 22.752], [9.44, 9.24, 20.839], [8.001, 2.233, 24.711], [8.047, 7.48, 22.752], [0.459, 2.149, 19.335], [4.169, 5.689, 20.866], [6.632, 2.231, 23.236], [4.469, 0.564, 19.023], [9.408, 2.384, 20.62], [8.383, 4.361, 16.636], [2.795, 0.481, 22.747], [5.517, 0.481, 22.944], [9.298, 0.479, 24.335], [0.266, 0.481, 22.94], [1.38, 5.732, 23.23], [3.164, 7.534, 20.677], [5.192, 2.23, 24.761], [6.633, 9.23, 23.233], [8.343, 0.464, 20.563], [5.519, 7.48, 22.943], [9.295, 3.98, 24.338], [8.001, 9.233, 24.709], [8.372, 7.439, 20.551], [2.792, 3.981, 22.749], [10.442, 5.731, 24.758], [9.763, 0.451, 19.062], [2.629, 1.294, 15.571], [2.576, 9.897, 13.125], [6.09, 9.932, 14.356], [7.867, 6.618, 16.73], [5.742, 8.671, 17.258], [7.152, 9.644, 14.033], [0.663, 8.445, 15.061], [0.076, 8.606, 16.192], [6.776, 2.061, 16.329], [5.008, 7.65, 16.873], [6.9, 6.33, 14.874], [7.587, 1.714, 15.596], [5.902, 2.366, 17.044], [5.39, 6.446, 17.156], [5.019, 10.257, 14.692], [9.437, 4.227, 17.313], [2.478, 2.43, 15.337], [2.636, 9.353, 15.156], [9.873, 7.563, 19.116], [9.398, 8.194, 16.389], [10.107, 5.328, 17.563], [3.96, 7.872, 16.184]]}, "structure_after_r2SCAN": {"cell_angstrom": [10.5, 10.5, 30.0], "elements": "O O O O O O O O O Si O O Si Si O Si Si Si O O O O O O O Si O O O O O Si O O O O O O O O O O Si Si Si O Si O O O Si O O O Si Si O O Si Si Si O Si O Si Si O O Si O Si Si O Hf O O O O O O O Hf Hf O O O Hf Hf O Hf O O O Hf Hf O Hf O O O Hf O O O O O O Hf O O O O Hf O O Hf O Hf Hf O O O O Hf O Hf O O O O O Hf O Hf Hf O Hf Hf O Hf O Hf O O O O O C Dy O O O C C C O O O O O C C Dy O O O O", "tags": "10010001001010111010110111011000110111100011001000000010111011111011000022212112122111212112221111111212121121222111112212211211122222122122212211111111111111111111111", "positions_angstrom": [[2.454, 2.584, 10.216], [7.977, 2.748, 6.866], [0.426, 9.484, 7.449], [1.794, 0.096, 10.427], [2.584, 2.646, 5.739], [4.185, 0.449, 6.2], [9.515, 9.741, 5.262], [1.557, 5.736, 9.821], [2.039, 4.202, 7.765], [7.746, 1.691, 8.062], [0.108, 9.914, 12.26], [6.371, 1.012, 7.605], [2.613, 1.138, 9.478], [0.568, 9.525, 5.822], [0.626, 9.073, 16.685], [5.305, 5.067, 9.621], [1.584, 5.848, 11.423], [9.56, 9.828, 8.236], [6.397, 10.296, 10.326], [1.297, 8.131, 5.325], [8.649, 6.19, 10.058], [4.954, 3.799, 10.536], [8.597, 4.931, 5.625], [8.671, 8.258, 11.773], [7.518, 2.106, 9.622], [2.373, 2.888, 11.822], [0.085, 3.268, 6.237], [7.93, 5.928, 12.49], [5.534, 6.347, 10.562], [8.351, 9.051, 7.481], [9.152, 0.88, 8.066], [5.559, 10.349, 6.858], [3.827, 2.788, 12.57], [0.112, 6.418, 11.858], [2.138, 6.81, 7.501], [4.14, 0.644, 9.611], [9.686, 9.462, 9.78], [6.295, 2.033, 11.956], [1.752, 4.361, 12.064], [9.245, 4.48, 8.209], [2.243, 1.184, 7.891], [7.773, 6.522, 7.576], [9.004, 6.686, 11.56], [4.504, 7.248, 11.453], [9.147, 3.828, 6.701], [1.614, 5.299, 5.442], [5.276, 3.305, 12.042], [8.038, 7.598, 5.239], [1.598, 0.23, 5.489], [6.657, 4.666, 8.836], [1.607, 3.85, 6.247], [4.051, 5.562, 8.759], [10.165, 6.702, 6.605], [6.602, 9.758, 5.718], [7.124, 1.143, 10.875], [1.216, 6.734, 6.166], [1.488, 1.698, 12.491], [5.365, 7.18, 12.836], [5.019, 9.79, 9.652], [2.69, 1.112, 6.322], [6.486, 6.0, 13.266], [2.968, 6.703, 11.744], [9.316, 9.669, 11.344], [4.397, 8.652, 10.636], [1.549, 0.098, 12.056], [8.066, 5.465, 8.756], [5.817, 4.512, 12.968], [8.42, 0.498, 11.591], [8.619, 6.443, 6.203], [5.19, 9.317, 8.09], [2.451, 5.576, 8.513], [8.099, 9.102, 5.869], [5.278, 3.854, 22.549], [3.808, 7.354, 23.936], [2.513, 2.107, 24.311], [3.978, 9.227, 20.494], [4.955, 9.104, 24.362], [6.746, 3.873, 18.722], [9.227, 5.411, 20.161], [7.808, 3.855, 22.359], [4.203, 3.824, 18.668], [6.395, 5.604, 22.84], [1.144, 2.107, 22.836], [1.391, 2.075, 20.664], [4.438, 7.412, 18.976], [1.642, 7.337, 18.709], [1.145, 9.106, 22.834], [0.362, 5.768, 18.964], [10.206, 2.104, 24.363], [2.832, 0.39, 20.214], [6.649, 5.594, 20.733], [2.514, 9.108, 24.309], [2.512, 5.61, 24.31], [3.808, 0.354, 23.939], [7.92, 3.878, 20.319], [3.95, 2.121, 20.491], [2.785, 3.852, 20.212], [6.748, 0.413, 18.719], [1.422, 5.642, 20.71], [1.943, 3.279, 15.162], [5.404, 9.229, 18.969], [2.558, 7.356, 22.352], [1.431, 9.136, 20.63], [4.953, 5.603, 24.362], [1.279, 3.869, 18.779], [7.763, 5.607, 24.315], [6.648, 2.115, 20.697], [5.396, 2.134, 19.042], [0.028, 3.856, 22.55], [6.711, 9.029, 20.561], [0.029, 7.356, 22.549], [10.207, 9.106, 24.362], [9.059, 7.355, 23.942], [9.702, 2.856, 17.257], [1.533, 0.421, 18.644], [5.372, 5.576, 19.008], [7.026, 6.956, 18.632], [0.22, 9.139, 18.931], [3.807, 3.853, 23.94], [7.808, 0.355, 22.357], [9.224, 9.114, 20.436], [7.764, 2.107, 24.316], [7.81, 7.354, 22.357], [0.245, 1.998, 18.905], [3.916, 5.554, 20.479], [6.396, 2.106, 22.842], [4.256, 0.411, 18.625], [9.178, 2.285, 20.153], [8.178, 4.11, 16.189], [2.558, 0.356, 22.353], [5.28, 0.356, 22.549], [9.061, 0.354, 23.94], [0.03, 0.355, 22.545], [1.143, 5.607, 22.836], [2.908, 7.404, 20.284], [4.955, 2.104, 24.366], [6.396, 9.105, 22.839], [8.121, 0.347, 20.158], [5.282, 7.354, 22.548], [9.058, 3.855, 23.943], [7.764, 9.108, 24.314], [8.159, 7.324, 20.205], [2.556, 3.856, 22.355], [10.205, 5.606, 24.364], [9.538, 0.305, 18.66], [2.25, 1.011, 15.532], [2.552, 9.824, 13.036], [5.92, 9.727, 14.319], [7.819, 6.44, 16.57], [5.579, 8.443, 16.918], [6.968, 9.386, 13.993], [0.661, 7.968, 14.777], [-0.013, 8.309, 15.809], [6.593, 1.872, 15.969], [4.864, 7.405, 16.555], [6.807, 6.307, 14.775], [7.398, 1.47, 15.256], [5.717, 2.236, 16.66], [5.231, 6.21, 16.893], [4.868, 10.12, 14.654], [9.212, 3.976, 16.876], [2.097, 2.152, 15.314], [2.492, 9.14, 15.025], [9.615, 7.416, 18.693], [9.289, 7.971, 15.988], [9.778, 5.113, 17.263], [3.82, 7.592, 15.86]]}, "notes_on_the_results": {"known_limit": "Where our DFT code holds a lanthanide's 4f shell in the core, it uses pslibrary's PAW files with an added f projector. That projector was set by agreement with VASP, so a repeat in VASP isn't wholly independent. "}, "run_times": ["melt and quench of 2 cells with the learned potential PET-MAD, 64 runs (167 atoms): 2,157 to 5,094 s each on 4 vCPUs (AMD EPYC, Intel Xeon).", "r²SCAN relaxation in our DFT code, 122 runs (167 atoms): 182 to 1,385 s each on 16 vCPUs (AMD EPYC, Intel Xeon).", "HSE06 single point in our DFT code, 4 runs (167 atoms): 470 to 719 s each on 16 vCPUs (AMD EPYC).", "r²SCAN relaxation in our DFT code (167 atoms): 643 s on 16 vCPUs (AMD EPYC)."]}